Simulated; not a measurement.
{"formula": "LaMg", "space_group": "Pm-3m", "property": "an error bar on a formation energy", "method": {"name": "BEEF-vdW's ensemble, starting from the crystal as relaxed in r²SCAN", "program": "VASP 6.6.1", "settings": {"compare": "elements"}, "run_in": "BEEF-vdW", "as_run": ["Energies in BEEF-vdW, by VASP. Each spread is one standard deviation over its ensemble of functionals, with the structures and densities held.", "The crystal was relaxed again in BEEF-vdW, and its volume stayed as it was."], "by_quantity": ["formation energy: BEEF-vdW, with its ensemble's spread"], "in_general": "The crystal, its elements and competing phases are relaxed in BEEF-vdW, a trained functional with an ensemble of variants (Wellendorff et al., 2012). Of our 124 nonmagnetic compounds, 65% had a measured enthalpy within one spread. BEEF-vdW's formation enthalpies were 0.18 eV per atom too shallow for insulators, 0.12 for carbides, nitrides and borides, and about right for intermetallics. The spread misses errors that all variants share, as in NiO. VASP gives the energies, their parts, forces and stresses, and ASE makes the ensemble's members from the parts. Our own scripts step the structures to their minima, take differences between phases, and work out the members' spread and shares."}, "notes": ["Energies in BEEF-vdW, by VASP. Each spread is one standard deviation over its ensemble of functionals, with the structures and densities held.", "It wasn't set against any competing phase."], "values": {"formation_energy_in_BEEF-vdW_in_eV_per_atom": -0.116, "spread_of_the_formation_energy_over_BEEF-vdW's_ensemble_in_eV_per_atom": 0.038}, "structure": {"cell": {"a": 3.98}, "sites": [["La", "1a", 0, 0, 0], ["Mg", "1b", 0.5, 0.5, 0.5]], "relaxed_in": "r²SCAN", "starting_structure": "a measured one from the Crystallography Open Database"}, "notes_on_the_results": {"notes": ["The crystal was relaxed again in BEEF-vdW, and its volume stayed as it was.", "Formation energy: −0.116 eV per atom, with a spread of 0.038, from double hcp La (space group P6_3/mmc) and hcp Mg (space group P6_3/mmc)."], "on_the_method": {"uncertainty_of_the_calculation": {"formation energy": "0.04 eV per atom"}}}, "run_times": {"this_calculation": ["VASP, BEEF-vdW single point (2 atoms, 5×5×5 k-mesh, light settings): 10 s on 16 vCPUs (AMD EPYC).", "The learned potential PET-OMat, finite-difference Hessian to precondition DFT's relaxation, 2 runs (2 atoms): 13 to 17 s each on 4 vCPUs (AMD EPYC).", "VASP, BEEF-vdW relaxation, 2 runs (2 atoms, 3 steps): 52 s (2,048 k-points) and 66 s (686 k-points) on 16 vCPUs (Intel Xeon).", "VASP, BEEF-vdW single point with its error ensemble, 3 runs: from 23 s (2 atoms, 2,048 k-points) to 2.0 min (4 atoms, 980 k-points) on 16 vCPUs, summing to 2.8 min.", "Together these used 81 vCPU-minutes."]}}